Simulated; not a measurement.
{"formula": "LiNH2", "space_group": "I-4", "property": "second-order optical susceptibility", "method": {"name": "r²SCAN perturbation theory to third order, for the electrons at low frequency with the ions held", "program": "The DFT code, with our own scripts for the figures over directions", "known_error": "In our tests on 17 crystals with gaps over 1.5 eV in r²SCAN, a main entry was typically 15% from the one measured with infrared light and at worst 3 times it, in NaNO₂, and small entries were far rougher."}, "notes": ["The response has local fields but no excitons, and keeps r²SCAN's own gap, which is about 3.9 eV on its k-mesh, though a mesh can miss the band edges.", "d is half of χ⁽²⁾, in Voigt's notation with x, y and z along a, b and c. Symmetry, and Kleinman's at low frequency, gives the entries that aren't listed, and all change sign in the inverted crystal.", "A powder's d is Kurtz and Perry's root mean square over orientations, which ignores phase matching. The largest d is a size, without its sign.", "Miller's ratio is the powder's d over the cube of the mean linear susceptibility.", "The groups that contain hydrogen are held in one orientation here. In a real crystal such groups often turn or are disordered, which can average their share of the effect away.", "The remaining notes are on the crystal's structure and ground state.", "The gap in r²SCAN is typically 20 to 30% too narrow, by our tests."], "caution": "The crystal's structure or ground state is in some doubt; see the notes after the results.", "structure": {"cell": {"a": 4.942, "c": 10.257}, "sites": [["Li", "2a", 0, 0, 0], ["Li", "2c", 0, 0.5, 0.25], ["Li", "4e", 0, 0, 0.2435], ["N", "8g", 0.2309, 0.255, 0.1341], ["H", "8g", 0.0836, 0.3325, 0.6248], ["H", "8g", 0.1099, 0.7292, 0.4412]], "relaxed_in": "r²SCAN", "starting_structure": "a measured one, of the deuterated compound, from the Crystallography Open Database"}, "values": {"powder_d_pm_per_V": 0.32, "largest_d_with_pump_and_harmonic_polarised_alike_pm_per_V": 0.44, "light_polarised_for_that_d": "at θ = 55° from z and φ = −34° from x", "d_pm_per_V": {"d14": -0.35, "d31": 0.15}, "refractive_indices_for_light_polarised": {"across c": 1.608, "along c": 1.62}, "miller_ratio_pm_per_V": 0.079}, "ground_state": {"method": "r²SCAN", "program": "dft", "energy_above_hull_meV_per_atom": 0, "magnetic_order": "none"}, "notes_on_the_results": {"notes": ["The remaining notes are on the crystal's structure and ground state.", "Only estimates put some other structures of this formula higher, so one may still be lower. They rest partly on a stored DFT result in the DFT code's r²SCAN+rVV10, shifted by a fit to the scale of the DFT code's r²SCAN, and partly on structures that a learned potential relaxed, and DFT didn't."]}, "run_times": {"this_property": ["r²SCAN DFPT Raman tensors and χ⁽²⁾ with their ground state (16 atoms, 4×4×4 k-mesh, further k-points of its own for the field's response): 12 s on 16 vCPUs (AMD EPYC)."]}}